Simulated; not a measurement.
{"step": "Si–H + HF → Si–F + H₂", "site": "a dangling bond on Si, backed by three N", "place": "1.0 Å into the amorphous Si₃N₄ from interface 2, the N face, (000-1), of GaN under Si₃N₄", "stack": "Si₃N₄ on the polar faces of GaN", "series": ["a molecule that takes the H off one passivated site (at H168, a dangling bond on Si, backed by three N) in a stack of Si₃N₄ on the polar faces of GaN, by the molecule", "the step X–H + HF → X–F + H₂ (X is the site's own atom), at the dangling bonds in a stack of Si₃N₄ on the polar faces of GaN", "X–H + HF → X–F + H₂ (X is the site's own atom), at the dangling bond that H168 leaves in a stack of Si₃N₄ on the polar faces of Al₀.₂₅Ga₀.₇₅N, and in stacks of the same bonding, by the channel's share of Al"], "model": "The clean cell has 292 atoms and is 11.5 × 11.5 Å in the plane. It repeats 12 Å of GaN and 11 Å of amorphous Si₃N₄, with no vacuum. In the plane the GaN has r²SCAN's lattice constant (a = 3.184 Å). The film is one small network of about 3.0 g/cm³, which stands in for the glass. 10% of its atoms are H, which its band edges and permittivity leave out. Interface 1 has 13 Ga–N bonds to the film. Interface 2 has seven N–Si bonds to the film, with three threefold N atoms left unbonded to it. Both faces' bonding was chosen by counting electrons, to fill every bond and to offset the crystal's polarisation. In r²SCAN the highest filled level, which lies mostly on N in the film, is 0.4 eV over the channel's valence edge. The cell has one twofold N atom, five fourfold N atoms and one fivefold Si atom. The cell is one of 48 networks that were annealed by switching bonds under a model of springs, with 21 H atoms on chosen sorts of site. The learned potential PET-MAD relaxed the lowest, and r²SCAN chose among eight for a low energy, a clean gap, a small field in the channel and a usual density. The cell was aged until 47 anneals and pushes with PET-MAD proposed nothing that r²SCAN put 0.01 eV lower. r²SCAN then relaxed its atoms and its period. A real interface has many local structures, and this is only one.", "method": "Plane-wave PAW DFT in our DFT code, with waves that fade out about a cutoff of 510 eV and end at 561, the one k-point (¼, ¼, ¼) and 0.01 eV of Gaussian smearing. A model of springs sketched routes for this step, with its possible partners and the sides from which they meet. A learned potential followed those, and proposed 2 routes. The meta-GGA r²SCAN took a single point at each one's top, and relaxed the ends of each, with all atoms free in a fixed lattice. It ran a climbing-image nudged elastic band of five inner images on 2 of them, and the one with about the lowest top is given, with a preference for the named bonds and for low ends. The screened hybrid HSE06 then relaxed that route's ends and band again. The values in the double range-separated hybrid HISS are single points on HSE06's structures. The values in r²SCAN+rVV10 and the GGA RPBE are single points on r²SCAN's structures. The periodic images of each stage's fitted dipole are removed by this study's own model of layered dielectrics. Every functional's start, top and end were solved with a search for lower electronic states. This is one step at one site of one model, and another mechanism can be lower. The energies have no vibrations, tunnelling or temperature.", "known_errors": "Against 10 measured activation energies of H₂'s reaction with dangling bonds and of the H's loss, with zero-point terms, HSE06 was 0.35 eV off on average (16% of their size). That missed our marks, but beat predicting no change between like cases. The others' mean misses were: HISS 0.36 eV (17%), r²SCAN 0.39 eV (18%). At the Si and Ge of a channel, its barriers counted from H₂ in the gas were on average 0.33 eV too low (21%), and its energies to free an H atom 0.48 eV too high (18%). Some of the measured barriers count from H₂ dissolved in the oxide, which could move that first error by 0.1 eV (6%) either way. Those are all in Si, SiGe, SiC or SiO₂, and no other material's, passivant's or step's energy was checked. In 162 cases drawn at random, a wider search from another seed found a top over 0.1 eV lower in r²SCAN for 11, by up to 1.05 eV (65% of its barrier). In 124 cases, VASP's r²SCAN barrier on the same structures differed by 0.01 eV on average (0.9%). A site alone was relaxed once from the clean stack's structure, with no search for lower forms. ", "conventions": "The reaction energy is the end's less the start's. Each is this route's own local minimum, with the reactants or the products side by side, and their lowest form can lie well under it. Atoms keep their numbers in the clean stack, but for added ones and the site's own H, which follow those, and z runs across the layers. Each near atom is given in one periodic image, so a bond may cross the cell's edge. An IAO charge is an atom's charge in our DFT code's intrinsic atomic orbitals.", "bonds_in_HSE06": {"broken": ["Si167–H293", "F294–H295"], "formed": ["Si167–F294", "H293–H295"]}, "barrier_eV": {"HSE06": 2.04, "HISS": 2.15, "r²SCAN": 1.96, "r²SCAN+rVV10": 1.96, "RPBE": 1.88}, "reverse_barrier_eV": {"HSE06": 1.8, "HISS": 2.01, "r²SCAN": 1.78, "r²SCAN+rVV10": 1.77, "RPBE": 1.52}, "reaction_energy_eV": {"HSE06": 0.24, "HISS": 0.15, "r²SCAN": 0.18, "r²SCAN+rVV10": 0.19, "RPBE": 0.37}, "eV over the neutral passivated site alone and HF in the gas": {"start": {"HSE06": -0.32, "HISS": -0.38, "r²SCAN": -0.54, "r²SCAN+rVV10": -0.74, "RPBE": 0.07}, "top": {"HSE06": 1.72, "HISS": 1.77, "r²SCAN": 1.41, "r²SCAN+rVV10": 1.22, "RPBE": 1.95}, "end": {"HSE06": -0.08, "HISS": -0.23, "r²SCAN": -0.37, "r²SCAN+rVV10": -0.55, "RPBE": 0.44}}, "eV over the neutral passivated site alone and H₂ in the gas": {"start": {"HSE06": 0.92, "HISS": 0.94, "r²SCAN": 0.93, "r²SCAN+rVV10": 0.8, "RPBE": 1.16}, "top": {"HSE06": 2.96, "HISS": 3.09, "r²SCAN": 2.89, "r²SCAN+rVV10": 2.76, "RPBE": 3.04}, "end": {"HSE06": 1.16, "HISS": 1.09, "r²SCAN": 1.1, "r²SCAN+rVV10": 0.99, "RPBE": 1.53}}, "reaction_energy_between_the_separated_parts_eV": {"HSE06": -1.24, "HISS": -1.32, "r²SCAN": -1.47, "r²SCAN+rVV10": -1.54, "RPBE": -1.09}, "agreement_of_the_functionals": {"spread_of_the_barrier": "0.27 eV, or 13% of HSE06's barrier", "all_give_the_reaction_energy_one_sign": true}, "paths": {"HSE06": {"distance_along_it_angstrom": [0.0, 1.27, 2.73, 4.01, 5.18, 6.16, 7.27], "uncorrected_energy_eV": [0.0, 0.51, 0.94, 2.04, 0.57, 0.32, 0.23], "lengths_angstrom": {"Si167–H293": [1.47, 1.48, 1.5, 1.69, 2.34, 2.41, 2.88], "Si167–F294": [3.28, 3.56, 3.08, 2.11, 1.63, 1.61, 1.61], "H293–H295": [2.74, 2.04, 1.28, 0.94, 0.74, 0.74, 0.74], "F294–H295": [1.01, 0.93, 0.95, 1.2, 1.84, 2.35, 2.48]}}, "r²SCAN": {"distance_along_it_angstrom": [0.0, 1.2, 2.45, 3.85, 4.9, 5.92, 6.95], "uncorrected_energy_eV": [0.0, 0.52, 0.88, 1.96, 0.61, 0.27, 0.17], "lengths_angstrom": {"Si167–H293": [1.47, 1.48, 1.5, 1.7, 2.27, 2.41, 2.84], "Si167–F294": [3.27, 3.56, 3.15, 2.14, 1.65, 1.62, 1.61], "H293–H295": [2.76, 1.9, 1.32, 0.93, 0.74, 0.74, 0.74], "F294–H295": [1.04, 0.93, 0.95, 1.22, 1.81, 2.33, 2.49]}}}, "hydrogen's_vibrations_in_r²SCAN": {"moving_atoms_with_all_others_held": ["H293", "H295"], "harmonic_modes_per_cm": {"start": [812, 937, 1121, 1205, 1809, 2257], "top": ["595i", 621, 1065, 1130, 1637, 2278], "end": [286, 483, 524, 623, 891, 4448]}, "zero_point_energy_to_add_eV": {"barrier": {"H": -0.087, "D": -0.062}, "reverse_barrier": {"H": -0.033, "D": -0.023}, "reaction_energy": {"H": -0.055, "D": -0.039}}}, "rates": {"about": "Estimates as (kT/h) exp(−barrier/kT), with any zero-point term above, and with no entropy or tunnelling. They are for atoms that already lie as at that end, so the supply of a reactant isn't in them. A barrier under 0.15 eV has none, nor has a path with no top between its ends, or an end that is held or that lies over a dip. The isotope ratio is from the harmonic partition functions of the modes above. An error of 0.1 eV is a factor of 18 at 125 °C, and of 6 at 400 °C.", "forward at 125 °C": {"log10_per_second": {"HSE06": -11.8, "HISS": -13.2, "r²SCAN": -10.8, "r²SCAN+rVV10": -10.8, "RPBE": -9.8}, "spread_in_decades": 3.4, "rate_over_that_with_D_for_every_moving_H": 2.1}, "forward at 400 °C": {"log10_per_second": {"HSE06": -1.5, "HISS": -2.3, "r²SCAN": -0.9, "r²SCAN+rVV10": -0.9, "RPBE": -0.3}, "spread_in_decades": 2.0, "rate_over_that_with_D_for_every_moving_H": 1.7}, "reverse at 125 °C": {"log10_per_second": {"HSE06": -9.4, "HISS": -12.1, "r²SCAN": -9.2, "r²SCAN+rVV10": -9.1, "RPBE": -5.9}, "spread_in_decades": 6.2, "rate_over_that_with_D_for_every_moving_H": 2.1}, "reverse at 400 °C": {"log10_per_second": {"HSE06": -0.1, "HISS": -1.7, "r²SCAN": 0.1, "r²SCAN+rVV10": 0.1, "RPBE": 2.0}, "spread_in_decades": 3.7, "rate_over_that_with_D_for_every_moving_H": 2.0}}, "electrons_in_HSE06": {"gap of GaN, eV": 3.21, "start": {"iao_charges": {"H293": -0.15, "F294": -0.55, "H295": 0.41, "Si167": 1.27}}, "top": {"iao_charges": {"H293": -0.14, "F294": -0.52, "H295": 0.28, "Si167": 1.46}}, "end": {"iao_charges": {"H293": 0.02, "F294": -0.52, "H295": -0.04, "Si167": 1.61}}}, "ends_in_HSE06": {"start": [{"atom": "H293", "bonds_angstrom": {"Si167": 1.467}}, {"atom": "F294", "bonds_angstrom": {"H295": 1.014}}, {"atom": "H295", "bonds_angstrom": {"F294": 1.014}}, {"atom": "Si167", "bonds_angstrom": {"H293": 1.467, "N259": 1.757, "N8": 1.761, "N248": 1.801}, "bond_angles_degrees": [103.8, 104.7, 108.6, 111.1, 113.9, 114.7]}], "end": [{"atom": "H293", "bonds_angstrom": {"H295": 0.738}}, {"atom": "F294", "bonds_angstrom": {"Si167": 1.606}}, {"atom": "H295", "bonds_angstrom": {"H293": 0.738}}, {"atom": "Si167", "bonds_angstrom": {"F294": 1.606, "N259": 1.718, "N8": 1.732, "N248": 1.783}, "bond_angles_degrees": [99.7, 100.8, 113.0, 113.1, 114.2, 114.5]}]}, "near_atoms_in_HSE06_angstrom": {"start": {"H295": [-2.51, -0.32, 0.95], "H293": [0.07, -0.36, 0.04], "F294": [-2.22, 0.36, 0.26], "Si167": [0.28, -1.76, 0.42], "H163": [-0.57, 1.38, 1.32], "N8": [0.31, -1.72, 2.18], "N271": [-0.64, 1.45, -2.26], "N273": [-0.11, -1.58, -2.33], "N11": [-0.55, 1.37, 2.35], "H174": [2.43, 0.81, 1.34], "N248": [1.85, -2.21, -0.34], "Si227": [-1.27, -0.2, -2.68], "N252": [1.96, 0.37, -2.27], "Ga23": [-1.04, -0.44, 2.88], "N259": [-1.0, -2.84, -0.09], "Si230": [3.15, 0.89, -1.05], "N13": [2.49, 0.65, 2.34], "N173": [2.66, 2.26, -0.19], "Si189": [1.58, -2.44, -2.08], "Si195": [-0.64, -3.11, -1.76], "N263": [0.0, 3.67, -0.12], "Ga27": [1.18, 1.91, 2.98], "N5": [-2.76, -0.91, 2.29], "N288": [-3.0, -0.64, -2.3], "Si204": [1.73, 3.61, -0.6], "H161": [1.43, 3.59, 1.44], "H164": [-3.58, 2.12, 1.25], "Ga20": [-0.13, -3.53, 2.82], "N6": [-3.66, 2.15, 2.27], "Ga21": [-4.06, 0.34, 2.82], "N175": [-4.87, 0.88, -1.0], "N254": [-4.75, -1.65, -0.2]}, "top, those over 0.1 Å from the start": {"H295": [0.0, 0.0, 0.0], "H293": [0.9, -0.22, 0.08], "F294": [-1.17, -0.25, 0.11], "H163": [-0.57, 1.49, 1.33]}, "end, those over 0.1 Å from the start": {"H295": [1.1, 1.45, 0.25], "H293": [0.61, 0.94, 0.03], "F294": [-0.47, -0.46, 0.1], "Si167": [0.21, -1.87, 0.47], "N248": [1.79, -2.12, -0.32], "N259": [-1.0, -2.94, -0.1], "Si230": [3.22, 0.97, -1.06], "N173": [2.87, 2.44, -0.28], "Si204": [1.79, 3.7, -0.64]}}, "other_routes_in_r²SCAN": ["Its top lies 0.26 eV under the given one's, and in it Si230–F294 also forms and Si167–F294 doesn't change as named."], "run_times": ["r²SCAN relaxation in our DFT code (292 atoms): 60 s on 16 vCPUs (AMD EPYC).", "r²SCAN single point with a search for lower states in our DFT code, 5 runs (292 to 294 atoms): 124 to 375 s each on 16 vCPUs (AMD EPYC, Intel Xeon).", "sketches of the reaction's routes from a model of springs: 4 s on 2 vCPUs (AMD EPYC).", "searches for saddles and their ends with a learned potential, and not DFT (294 atoms): 31 s on one shared H100.", "r²SCAN single point in our DFT code, 2 runs (294 atoms): 75 to 93 s each on 16 vCPUs (AMD EPYC, Intel Xeon).", "r²SCAN relaxation of a reaction's end in our DFT code, 5 runs (292 to 294 atoms): 129 to 587 s each on 16 vCPUs (AMD EPYC, Intel Xeon).", "r²SCAN elastic band in our DFT code, 2 runs (294 atoms): 900 to 1,953 s each on 16 vCPUs (AMD EPYC, Intel Xeon 6975P-C).", "HSE06 relaxation in our DFT code (292 atoms): 520 s on 16 vCPUs (AMD EPYC).", "HSE06 single point with a search for lower states in our DFT code (292 atoms): 599 s on 32 vCPUs (AMD EPYC).", "HSE06 relaxation of a reaction's end in our DFT code, 2 runs (294 atoms): 480 to 596 s each on 16 vCPUs (Intel Xeon).", "HSE06 elastic band in our DFT code (294 atoms): 7,391 s on 32 vCPUs (Intel Xeon).", "HSE06 single point with a search for lower states in our DFT code, 4 runs (292 to 294 atoms): 39 to 53 s each on one H100.", "HSE06 relaxation of a reaction's end in our DFT code (292 atoms): 24 s on one H100.", "HISS single point with a search for lower states in our DFT code, 4 runs (292 to 294 atoms): 54 to 75 s each on one H100.", "HISS single point with a search for lower states in our DFT code (292 atoms): 620 s on 32 vCPUs (AMD EPYC).", "RPBE single point with a search for lower states in our DFT code, 5 runs (292 to 294 atoms): 113 to 356 s each on 16 vCPUs (AMD EPYC, Intel Xeon).", "r²SCAN+rVV10 single point with a search for lower states in our DFT code, 5 runs (292 to 294 atoms): 139 to 347 s each on 16 vCPUs (AMD EPYC, Intel Xeon).", "r²SCAN displacements of hydrogen in our DFT code, 3 runs (294 atoms): 570 to 1,326 s each on 16 vCPUs (AMD EPYC, Intel Xeon)."]}